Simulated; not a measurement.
{"formula": "CuSnTeO6", "space_group": "C2/c", "property": "magnetic ordering temperature, exchange couplings and magnons", "method": {"name": "r²SCAN+U (U = 3 eV on Cu) fit to collinear orders' energies, with a classical Monte Carlo", "program": "The DFT code and UppASD 6.0.2", "known_error": "Our tests had too few crystals with such spins to give its error."}, "notes": ["The couplings are from the energies of collinear orders, with the relaxed crystal held. 15 runs were made, in cells of up to 72 atoms. The k-meshes have 12 to 24 points.", "The magnons are from linear spin-wave theory without anisotropy.", "Without a U, this fit gave KCuF₃ five times its measured temperature, so with spins on Cu its temperatures may be far too high.", "The Curie–Weiss temperature is much rougher than an ordering temperature, and can have the wrong sign where couplings compete.", "A coupling's neighbours are the number of such pairs that an atom of its first site has, on average.", "With the same couplings, quantum spins S would have mean-field and Curie–Weiss temperatures (S + 1)/S times as large as these classical ones.", "With a U the couplings and magnons may still be too strong. Classical spins order too low, which can hide that in the temperature.", "The values leave out spin–orbit coupling.", "The remaining notes are on the crystal's structure and ground state.", "In our tests on ten oxides and oxychlorides of divalent Cu, the gap in r²SCAN with a U missed measured ones by 0.4 eV on average, and was from 1.0 too narrow to 0.4 too wide.", "r²SCAN+U can choose the wrong magnetic order, or give one to a crystal that really has none.", "With a U, an order of the d orbitals can distort a crystal far more than it really does."], "structure": {"cell": {"a": 5.113, "b": 9.228, "c": 8.987, "beta": 90.02}, "sites": [["Cu", "4a", 0, 0, 0], ["Sn", "4e", 0, 0.3091, 0.25], ["Te", "4e", 0, 0.638, 0.25], ["O", "8f", 0.1552, 0.4844, 0.1336], ["O", "8f", 0.1644, 0.2142, 0.6345], ["O", "8f", 0.1836, 0.1451, 0.1267]], "relaxed_in": "r²SCAN+U (U = 3 eV on Cu)", "starting_structure": "a calculated one from the Alexandria database"}, "values": {"neel_temperature_K": 8.6, "mean_field_temperature_K": 16, "curie_weiss_temperature_K": -13, "model_keeps_the_order": true, "magnon_bandwidth_meV": 9.3, "fastest_magnon_speed_km_per_s": 7.5, "slowest_magnon_speed_km_per_s": 1.2, "mean_spins_with_what_they_induce_μB": {"Cu": 1.0}, "chief_couplings": [{"pair": "Cu–Cu", "distance_Å": 4.49, "neighbours": 2, "spins": "opposed", "J_meV": 0.02}, {"pair": "Cu–Cu", "distance_Å": 5.11, "neighbours": 2, "spins": "parallel", "J_meV": 0.13}, {"pair": "Cu–Cu", "distance_Å": 5.27, "neighbours": 2, "spins": "opposed", "J_meV": -0.13}, {"pair": "Cu–Cu", "distance_Å": 5.27, "neighbours": 2, "spins": "opposed", "J_meV": -0.06}, {"pair": "Cu–Cu", "distance_Å": 6.81, "neighbours": 2, "spins": "opposed", "J_meV": -1.69}, {"pair": "Cu–Cu", "distance_Å": 6.93, "neighbours": 4, "spins": "parallel", "J_meV": 0.05}]}, "ground_state": {"method": "r²SCAN+U", "program": "dft", "energy_above_hull_meV_per_atom": 78, "magnetic_order": "antiferromagnetic"}, "notes_on_the_results": {"notes": ["They are fitted to E = −Σ J e·e over pairs of unit vectors, so a positive J favours parallel spins. There are 7 couplings, out to 6.9 Å, which take in those of longer bonds. Of the couplings, 1 is too small to tell from none, and taken as none. The fit has no separate term for one bond within that reach, at 6.81 Å, so its coupling is either missing or taken in by others. The fit misses the energies by 0.01 meV per spin, where those energies span 3.9 meV per spin.", "All of one atom's couplings add up to: Cu +4.18 meV. In such a sum each counts as positive where it favours this order. In the model, parallel spins lie 3.7 meV per spin above this order, with the structure held.", "In the model this order is stable against every small turn, so no spiral, canting or other order lies lower.", "The remaining notes are on the crystal's structure and ground state.", "The crystal's relaxation began in space group P-31c with 18 atoms in the primitive cell, and didn't keep that symmetry."]}, "run_times": {"this_property": ["r²SCAN+U single point, 15 runs (spin-polarised): from 11 s (36 atoms, 24 k-points) to 50 s (72 atoms, 20 k-points) on 16 vCPUs (AMD EPYC), summing to 6.6 min.", "UppASD, classical Heisenberg Monte Carlo temperature scan with the model's ground state and spin waves (4 spins and 28 couplings per cell, supercells of some thousands of spins): 23 s on 16 vCPUs (AMD EPYC).", "Together these used 1.9 vCPU-hours."]}}